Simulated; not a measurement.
{"formula": "NbMnGe", "space_group": "Pnma", "property": "Bader charges", "method": {"name": "r²SCAN, with Bader's analysis of the density", "program": "our DFT code", "known_error": "In our tests on over 100 crystals, our DFT code's and VASP's mean charges of an element differed by 0.01 e in the median, and by about 0.3 e at most, in perchlorates, where our DFT code's match a calculation with all the electrons."}, "notes": ["A Bader charge is not an oxidation state: in a salt it's usually smaller, and in an alloy it also counts how the atoms share the space.", "Our own script averages the atoms' charges, and gives any maximum of the density on a bond between two like atoms of a non-metal or metalloid to those atoms.", "Electrons between the atoms, as in an electride, count as an atom's unless the density has a maximum there.", "The remaining notes are on the crystal's structure and ground state.", "r²SCAN can give a metal moments that are too large, or that the real one lacks, and can choose the wrong order."], "caution": "The crystal's structure or ground state is in some doubt; see the notes after the results.", "values": {"mean_charges_e": {"Nb": 0.98, "Mn": 0.21, "Ge": -1.19}, "mean_basin_volumes_Å3": {"Nb": 15.1, "Mn": 12.3, "Ge": 17.7}}, "structure": {"cell": {"a": 6.456, "b": 3.63, "c": 7.712}, "sites": [["Nb", "4c", 0.0412, 0.25, 0.1773], ["Mn", "4c", 0.1368, 0.25, 0.5631], ["Ge", "4c", 0.2559, 0.25, 0.8715]], "relaxed_in": "r²SCAN", "starting_structure": "a calculated one from the Open Quantum Materials Database"}, "ground_state": {"method": "r²SCAN", "program": "our DFT code", "energy_above_hull_meV_per_atom": 16, "magnetic_order": "ferromagnetic", "kind_of_order_is_decided_in_this_method": false}, "notes_on_the_results": {"notes": ["The remaining notes are on the crystal's structure and ground state.", "The crystal lies 16 meV per atom above another structure of this formula, in space group P-62m.", "The magnetic order is undecided, since the lowest states are too close to rank with confidence."]}, "run_times": {"this_property": ["Our DFT code, r²SCAN single point with Bader charges (12 atoms, 480 k-points, spin-polarised): 35 s on 16 vCPUs (AMD EPYC)."]}}